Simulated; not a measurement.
{"formula": "Sr4CdTl3", "space_group": "I4/mmm", "property": "plasma frequency and Fermi velocity", "method": {"name": "r²SCAN", "program": "The DFT code and BoltzTraP2 26.3.1", "known_error": "In our tests on 28 metals, its plasma frequencies missed the measured ones by 13% in the median and were mostly too high, most of all in the magnets Fe and FeSn, at 1.7 and 2.6 times the measured."}, "notes": ["BoltzTraP2 interpolated the bands from 1237 irreducible k-points. The sums over the Fermi surface are at 300 K, without spin–orbit coupling. The plasma frequency is Drude's, unscreened. All electrons are taken to have one mean free path λ, which isn't calculated. Correlations that make electrons heavier are left out."], "values": {"plasma_frequency_eV": 4.36, "rms_fermi_velocity_1e5_m_per_s": 6.41, "resistivity_times_mean_free_path_1e-16_ohm_m2": 18.0, "lowest_plasma_frequency_eV": 4.21, "highest_plasma_frequency_eV": 4.64, "resistivity_times_mean_free_path_along_best_axis_1e-16_ohm_m2": 17.0, "resistivity_times_mean_free_path_along_worst_axis_1e-16_ohm_m2": 18.6}, "structure": {"cell": {"a": 5.766, "c": 16.086}, "sites": [["Sr", "8g", 0, 0.5, 0.124], ["Cd", "2a", 0, 0, 0], ["Tl", "2b", 0, 0, 0.5], ["Tl", "4e", 0, 0, 0.2503]], "relaxed_in": "r²SCAN", "starting_structure": "a calculated one from the Alexandria database"}, "ground_state": {"method": "r²SCAN", "program": "dft", "energy_above_hull_meV_per_atom": 0, "magnetic_order": "none"}, "notes_on_the_results": {"notes": ["The plasma frequency is 4.21 eV in the ab plane and 4.64 along c, with a root mean square of 4.36. On their own k-mesh, these sums have 0.59 states per eV and atom at the Fermi level.", "The resistivity times λ is 18.6 × 10⁻¹⁶ Ω m² in the ab plane and 17.0 along c, with a harmonic mean of 18.0."]}, "run_times": {"this_property": ["r²SCAN single point with band energies (8 atoms, 200 k-points, bands at 34 k-points): 36 s on 4 vCPUs (Intel Xeon).", "r²SCAN single point with band energies, 8 runs (8 atoms, 200 k-points): from 10 s (bands at 87 k-points) to 45 s (bands at 187 k-points) on 16 vCPUs (Intel Xeon), summing to 3.3 min.", "BoltzTraP2, band interpolation and Boltzmann transport, 5 runs (8 atoms, 7 bands): from 3 s (34 irreducible k-points) to 14 s (1,237 irreducible k-points) on 4 vCPUs (AMD EPYC), summing to 37 s.", "Together these used 58 vCPU-minutes."]}}